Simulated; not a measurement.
{"formula": "C11H18N4O2S2", "space_group": "P-1", "property": "refractive index and optical absorption", "method": {"name": "r²SCAN+rVV10 by independent particles, moved to HSE06's gap, without excitons, local fields, phonons or spin–orbit coupling", "program": "dft", "known_error": "In our tests on three crystals of molecules or rare-gas atoms the refractive index was 6 to 9% too high, partly because their relaxed cells are denser than the measured ones."}, "notes": ["Local fields, which are strong in a molecule or a molecular ion, would lower the index most along its bonds, and can halve the birefringence, though they hardly changed a carbonate's.", "The onsets rest on HSE06's gap, which is too narrow in such crystals, and leave out excitons, which lower a real edge and so take back much of that error, or reverse it. In our two tests, that gap lay 0.3 and 0.4 eV above the measured edge of absorption.", "Coordinates of k are in the reciprocal axes of the conventional cell.", "The remaining notes are on the crystal's structure and ground state.", "In a crystal of molecules, the gap in r²SCAN+rVV10 was typically 35 to 45% narrower than by G₀W₀ in our tests."], "structure": {"cell": {"a": 7.933, "b": 9.023, "c": 9.999, "alpha": 81.01, "beta": 82.85, "gamma": 66.6}, "sites": [["C", "2i", 0.0021, 0.1024, 0.2922], ["C", "2i", 0.0203, 0.2212, 0.0478], ["C", "2i", 0.0745, 0.8408, 0.8452], ["C", "2i", 0.1293, 0.3337, 0.8501], ["C", "2i", 0.2101, 0.5968, 0.1127], ["C", "2i", 0.2571, 0.0486, 0.4222], ["C", "2i", 0.2632, 0.4187, 0.4269], ["C", "2i", 0.284, 0.64, 0.2287], ["C", "2i", 0.2879, 0.236, 0.9392], ["C", "2i", 0.2857, 0.108, 0.1825], ["C", "2i", 0.4705, 0.3652, 0.3976], ["H", "2i", 0.0373, 0.9698, 0.3136], ["H", "2i", 0.1032, 0.8423, 0.6287], ["H", "2i", 0.0909, 0.4654, 0.8459], ["H", "2i", 0.1575, 0.3006, 0.7474], ["H", "2i", 0.1679, 0.0825, 0.5137], ["H", "2i", 0.2079, 0.4748, 0.1392], ["H", "2i", 0.2044, 0.3631, 0.3659], ["H", "2i", 0.2288, 0.3872, 0.5337], ["H", "2i", 0.3037, 0.5942, 0.0227], ["H", "2i", 0.2852, 0.7614, 0.2019], ["H", "2i", 0.3007, 0.9165, 0.4204], ["H", "2i", 0.3347, 0.9795, 0.1635], ["H", "2i", 0.3696, 0.118, 0.9035], ["H", "2i", 0.3776, 0.2984, 0.9498], ["H", "2i", 0.3794, 0.0742, 0.4268], ["H", "2i", 0.4059, 0.1349, 0.1925], ["H", "2i", 0.4635, 0.6264, 0.5161], ["H", "2i", 0.4671, 0.7595, 0.6279], ["O", "2i", 0.2774, 0.9539, 0.76], ["O", "2i", 0.2805, 0.8628, 0.976], ["N", "2i", 0.0242, 0.7091, 0.0805], ["N", "2i", 0.1613, 0.1417, 0.3026], ["N", "2i", 0.1897, 0.2119, 0.0684], ["N", "2i", 0.2164, 0.8845, 0.8624], ["S", "2i", 0.1567, 0.6381, 0.3915], ["S", "2i", 0.4792, 0.5044, 0.7478]], "relaxed_in": "r²SCAN+rVV10", "starting_structure": "a measured one from the Crystallography Open Database"}, "values": {"refractive_index_at_long_wavelengths": 1.8, "electronic_permittivity": 3.23, "refractive_index_at_589_nm": 1.85, "refractive_index_at_589_nm_by_polarisation": {"at 36° from b": 1.7, "at 37° from c": 1.84, "at 29° from a": 2.0}, "birefringence_at_long_wavelengths": 0.234, "birefringence_at_589_nm": 0.305, "abbe_number": 17, "onset_of_direct_absorption_at_1_per_μm_eV": 3.55, "onset_above_band_gap_eV": 0.04, "onset_of_direct_absorption_at_10_per_μm_eV": 3.64, "direct_absorption_at_589_nm_per_μm": 0, "efficiency_of_an_ideal_solar_cell_0.5_μm_thick_by_direct_absorption_percent": 1.1}, "ground_state": {"method": "r²SCAN+rVV10", "program": "dft", "energy_above_hull_meV_per_atom": 284, "magnetic_order": "none"}, "notes_on_the_results": {"notes": ["Every transition is moved up by 0.84 eV, which makes the least direct gap 3.54 eV, as in HSE06. The band gap in HSE06 is 3.51 eV, and without phonons nothing is absorbed between the two.", "The transition across r²SCAN+rVV10's least direct gap, at a point near k = (0.09, 0.2, 0.44), is weak: its Kane energy 2|p|²/m is 0.03 eV, as a mean over polarisations. The first transition at that point whose mean Kane energy is 1 eV or more lies 0.40 eV higher. But absorption is strong just above that gap, so the transition across the least direct gap doesn't describe the edge.", "Some polarisation reaches 1 per μm at 3.54 eV, and at 3.88 eV all of them do, a spread of 0.35 eV. The first polarisation lies at 32° from a and the last at 44° from b, 89° apart.", "Up to 11 eV, the mean ε₂, smoothed by 0.1 eV, has peaks of 3.3 at 3.9 eV, 1.5 at 5.7 eV and 2.7 at 8.5 eV.", "The remaining notes are on the crystal's structure and ground state.", "Its volume ends 7% smaller than in the measured structure from which it began. The calculation leaves out thermal and zero-point expansion."]}, "run_times": {"this_property": ["HSE06 single point with band energies (74 atoms, 18 k-points, bands at 8 k-points): 53 s on 32 vCPUs (Intel Xeon).", "r²SCAN+rVV10 single point with independent-particle optics (74 atoms, 36 k-points, 272 bands, k·p interpolation between the k-points): 1.8 min on 16 vCPUs (Intel Xeon).", "r²SCAN+rVV10 single point with independent-particle optics (74 atoms, 36 k-points, 1 k-point for the optics, 100 empty bands): 62 s on 16 vCPUs (Intel Xeon).", "Together these used 73 vCPU-minutes."]}}